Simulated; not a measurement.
{"formula": "KPO3", "space_group": "Pnma", "property": "elastic stiffness", "method": {"name": "r²SCAN, from the stresses under small strains with the atoms relaxed, at 0 K", "program": "dft", "known_error": "In our tests of r²SCAN on semiconductors and insulators without moments, the bulk modulus was typically 6% from the measured one (167 crystals), and the shear modulus 4%, mostly too high (57)."}, "notes": ["The remaining notes are on the crystal's structure and ground state.", "The gap in r²SCAN is typically 20 to 30% too narrow, by our tests."], "caution": "Some of these results are doubtful; see the notes after them.", "values": {"bulk_modulus_GPa": null, "shear_modulus_GPa": null, "young_modulus_GPa": null, "poisson_ratio": null, "elastically_stable": null, "elastic_constants_GPa": null, "density_g_per_cm3": 2.43}, "measured": ["Measured on KPO3 (phase not stated): density 2.392 g/cm³.", "Measured on KPO3 (phase not stated): density 2.39 g/cm³.", "Measured on KPO3 (phase not stated): density 2.393 g/cm³."], "structure": {"cell": {"a": 4.451, "b": 5.832, "c": 12.434}, "sites": [["K", "4c", 0.2234, 0.25, 0.0918], ["P", "4c", 0.3286, 0.25, 0.8275], ["O", "4c", 0.1768, 0.25, 0.7094], ["O", "8d", 0.2316, 0.53, 0.384]], "relaxed_in": "r²SCAN", "starting_structure": "a calculated one from the Materials Project"}, "ground_state": {"method": "r²SCAN", "program": "dft", "energy_above_hull_meV_per_atom": 13, "magnetic_order": "none"}, "notes_on_the_results": {"notes": ["A strain of about 1% moves atoms by up to 0.16 Å, too far for the stresses to be taken as linear in it, so there are no reliable elastic constants. The crystal is very soft along that motion, or unstable. Atoms of the site O1, counting that element's sites in the structure's order, move furthest, one of them roughly along b, under the strain ε₃ = +1%, ε₆ = −1.5% (x along a and y in the plane of a and b).", "A linear fit to the stresses all the same gives, in GPa, C₁₁ = 102, C₁₂ = 21.4, C₁₃ = 12.8, C₂₂ = 55.2, C₂₃ = 7.4, C₃₃ = 34.6, C₄₄ = 3.6, C₅₅ = 17.7, C₆₆ = 16.4 (atoms relaxed under strains of about 1%, x along a and y in the plane of a and b). Hill's mean of those gives a bulk modulus of 27.2 GPa and a shear modulus of 13.8 GPa. These numbers may be far off, and don't count as results.", "The remaining notes are on the crystal's structure and ground state.", "The crystal lies 13 meV per atom above another structure of this formula, one from the Materials Project in space group P2_1/c."]}, "run_times": {"this_property": ["r²SCAN relaxation in a fixed cell for the elastic constants, 6 runs (20 atoms, 60 k-points): from 22 s (5 steps) to 48 s (6 steps) on 4 vCPUs, summing to 3.5 min."]}}